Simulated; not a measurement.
{"subject": "Diffusion of one Pd adatom on Si(111), with one Cl on each top Si atom", "series": ["Adatoms on Si(111), with one Cl on each top Si atom, in which the adatom changes"], "substrate": "The cell has Cl₉H₉Si₅₄ and one adatom, in 11.53 × 11.53 Å at 120°, and is 26.1 Å high. The slab was cut from the bulk crystal, with 3 bilayers and an H-capped back. The lowest bilayer and its H are held. Its lattice constants are r²SCAN+rVV10's. The clean slab was relaxed in each semilocal method, also from one random shake, which found nothing lower by over 0.02 eV.", "method": {"r²SCAN+rVV10": "Plane-wave PAW in the DFT code, with a cutoff of 510 eV (the middle of a smooth one), 2 × 2 k-points centred on Γ, Gaussian smearing of 0.01 eV extrapolated to zero, and a dipole correction. Spin is collinear, with a free moment. Each site and saddle is converged to 0.03 eV/Å on DFT's own forces, and each saddle's DFT curvature along its path is negative or nearly zero, unless a doubt says otherwise. Forces had an SCF tolerance of 1e-6 eV an atom, which is looser than the default. Each energy had the default, and the program's search for lower electronic states.", "rev-vdW-DF2": "Converged in the same way in the same cell, with a cutoff of 510 eV. Its points began at r²SCAN+rVV10's, and it had no search of its own for other sites or paths.", "PBEsol": "Converged in the same way in the same cell, with a cutoff of 510 eV. Its points began at r²SCAN+rVV10's, and it had no search of its own for other sites or paths.", "HSE06+D3(BJ)": "Single points on r²SCAN+rVV10's structures, at 510 eV, with the search for lower electronic states. D3 has its published weights, under which its coefficients can jump along a path, so the barriers are HSE06's without it. Only each route's highest saddle was repeated.", "search": "The learned potential PET-MAD-S v1.6.0 and then PET-OMAD-S v1.0.0, corrected to this case's 17 r²SCAN+rVV10 points, proposed the structures. From 8 unlike places it found 2 sites and traced 3 paths between sites. Exchange with the surface's atoms isn't covered. Every energy here is DFT's, but which sites a saddle joins, and the stability of each point in other directions, rest on that corrected potential. Two uncorrected potentials also relaxed starts on and between the surface's caps. DFT tried 2 proposals of theirs, which gave no site under the lowest until then. One more round let routes stop at minima beneath the surface that lie above the lowest site, and gave no clearly lower route on the corrected potential.", "left_out": "The energies have no zero-point or thermal part, and no spin–orbit coupling. The cell is neutral, and the surface has no defects but those named."}, "known_errors": ["Against 87 measured barriers on flat faces, mostly of metals, r²SCAN+rVV10's median error is 26% (0.08 eV), more often too high than too low, which misses our mark of 20%. Between cases that share an adatom or a substrate and differ by over 0.1 eV, it has the right order in 169 of 186 pairs, with a mean error of 47% of the mean difference. The measurements have errors too, and those of different laboratories sometimes differ severalfold. Only 9 of them aren't on metals (Ge(001), Si(001), TiO2(110), graphene), and there the median error is 31% (0.09 eV), or 26% in PBEsol.", "Against 26 measured adsorption energies of metal atoms, nearly all on metals, r²SCAN+rVV10's median error is 26% (0.53 eV; always guessing the measured median gives 15%), and it binds too strongly in 21. That misses our mark of 10%.", "A harder search from other starts, begun on another potential, was made for 19 random cases of this sort (4 slower ones, on the less symmetric faces above all, had not ended, and may do worse). It changed 1 of 18 barriers by over 0.03 eV (+0.12 eV), and 3 more had a value in only one of the searches. Rearranged structures are only met by chance, and it met one over 0.1 eV below the usual search's lowest in 4 of those cases. In one its lowest site was 0.1 eV (3%) lower.", "Thicker or wider slabs of this sort weren't tried with an adatom."], "meanings": "An adsorption energy is from the clean slab and the free atom, and is negative where the atom binds. A barrier for hopping is the highest saddle on the lowest route that was found from the adatom's lowest site to a copy of it, less that site's energy. A structure counts as rearranged, and not as a site, if an atom of the slab has left its place, or if the adatom lies over 2 Å below where it would touch the slab from above (by covalent radii). The capping Cl isn't counted in that height, so a site may lie between the caps or under them. At a site no such Cl has come off the slab.", "energies_eV": {"adsorption energy": {"r²SCAN+rVV10": -3.581, "rev-vdW-DF2": -3.043, "PBEsol": -3.88, "HSE06+D3(BJ)": -3.098}}, "not_found": ["The barrier for hopping in the easiest direction isn't given in r²SCAN+rVV10, rev-vdW-DF2, PBEsol and HSE06, as r²SCAN+rVV10's lowest route climbs out of the top bilayer, in which the atom lies. That route's top lies 0.54, 0.41, 0.60 and 0.44 eV above the site."], "agreement_between_methods": ["The adsorption energy spans 0.837 eV among these 4 methods, or 25% of their mean size.", "They agree on the sign of each energy that more than one of them gives."], "sites_and_saddles_in_r²SCAN+rVV10": {"lowest site": {"nearest_neighbours_A": "3 Si at 2.36, 3 Si at 2.45", "height_over_the_clean_slab's_outermost_atom_A": -1.91, "most_displaced_atom_of_the_slab": "Cl, by 0.30 Å", "adatom's_Hirshfeld_moment_muB": 0.0, "highest_filled_and_lowest_empty_level_at_the_sampled_k_points_from_the_vacuum_eV": {"r²SCAN+rVV10": [-5.62, -4.69], "HSE06+D3(BJ)": [-5.92, -4.59]}, "atoms_around_the_adatom_A": "Pd 0.00 0.00 0.00; Si 0.00 -2.36 -0.10; Si -2.04 1.18 -0.10; Si 2.04 1.18 -0.10; Si -1.98 -1.14 -0.89; Si 1.98 -1.14 -0.89; Si 0.00 2.28 -0.89; Cl 2.17 1.25 1.98; Cl -2.17 1.26 1.98; Cl 0.00 -2.51 1.98; Si -1.93 -1.11 -3.25; Si 1.93 -1.11 -3.25; Si 0.00 2.22 -3.25; Si 0.00 0.00 -4.04"}, "saddle of the hop, whose barrier isn't given": {"nearest_neighbours_A": "1 Si at 2.29, 1 Si at 2.31, 1 Cl at 2.49", "height_over_the_clean_slab's_outermost_atom_A": -0.62, "most_displaced_atom_of_the_slab": "Cl, by 0.63 Å", "adatom's_Bader_charge_e": -0.21, "adatom's_Hirshfeld_moment_muB": 0.0, "highest_filled_and_lowest_empty_level_at_the_sampled_k_points_from_the_vacuum_eV": {"r²SCAN+rVV10": [-5.54, -4.58], "HSE06+D3(BJ)": [-5.89, -4.49]}, "adatom's_rough_share_of_the_motion_along_the_path": 0.73, "atoms_around_the_adatom_A": "Pd 0.00 0.00 0.00; Si 1.57 -0.91 -1.39; Si -0.44 0.26 -2.26; Cl 2.06 -1.19 0.74; Cl -0.44 2.57 0.62; Cl -2.45 -0.90 0.62; Si -0.44 2.47 -1.50; Si -2.36 -0.85 -1.50; Si 3.44 0.23 -2.20; Si 1.52 -3.09 -2.20"}, "other site 1": {"energy_over_the_lowest_site_eV": 0.323, "nearest_neighbours_A": "1 Si at 2.34, 2 Si at 2.35, 2 Cl at 2.54", "height_over_the_clean_slab's_outermost_atom_A": -0.83, "most_displaced_atom_of_the_slab": "Cl, by 0.47 Å", "adatom's_Hirshfeld_moment_muB": 0.0, "highest_filled_and_lowest_empty_level_at_the_sampled_k_points_from_the_vacuum_eV": {"r²SCAN+rVV10": [-5.52, -4.64]}, "atoms_around_the_adatom_A": "Pd 0.00 0.00 0.00; Si -1.07 -0.62 -1.99; Si 0.95 -1.77 -1.22; Si -1.06 1.70 -1.22; Cl 1.23 -2.02 0.93; Cl -1.13 2.08 0.93; Cl 2.70 1.56 0.82; Si 2.77 1.60 -1.26; Cl -2.90 -1.67 0.82; Si 2.83 -0.63 -2.02; Si 0.87 2.76 -2.02; Si -2.97 -1.72 -1.26"}}, "clean_surface": {"band_edges_on_a_Γ_centred_3x3_mesh_from_the_vacuum_eV": {"r²SCAN+rVV10": [-5.93, -4.74], "HSE06+D3(BJ)": [-6.26, -4.64]}, "the_same_at_the_k_points_of_the_adatom's_runs,_which_can_miss_the_edges": {"r²SCAN+rVV10": [-5.93, -4.74], "HSE06+D3(BJ)": [-6.26, -4.64]}}, "free_atom": {"moment_muB": {"r²SCAN+rVV10": 0.0, "rev-vdW-DF2": 0.0, "PBEsol": 0.0, "HSE06+D3(BJ)": 0.0}}, "notes_on_the_results": {"doubts": ["At the lowest site the atom lies within the top layers, with six or more of their atoms around it, so it is no ordinary adatom."]}, "run_times": ["r²SCAN+rVV10 relaxation of a clean slab (72 atoms): 63 s on 16 vCPUs (AMD EPYC).", "search for sites and paths on the learned potential PET-MAD-S v1.6.0 (73 atoms): 154 s on 8 vCPUs (AMD EPYC).", "r²SCAN+rVV10 single points that steer the search in the DFT code, 5 runs (73 atoms): 11 to 29 s each on one H100.", "search for sites and paths on the learned potential PET-OMAD-S v1.0.0, corrected to the DFT points so far, 4 runs (73 atoms): 95 to 275 s each on 8 vCPUs (AMD EPYC, Intel Xeon).", "r²SCAN+rVV10 points that settle a minimum, and its search for lower states, in the DFT code, 4 runs (73 atoms): 27 to 33 s each on one H100.", "r²SCAN+rVV10 points that settle a saddle, and its search for lower states, in the DFT code, 2 runs (73 atoms): 29 to 39 s each on one H100.", "search for sites between the caps, on the learned potential PET-MAD-S v1.6.0 (73 atoms): 44 s on 16 vCPUs (Intel Xeon).", "search for sites between the caps, on the learned potential PET-OMat-S v1.0.0 (73 atoms): 27 s on 16 vCPUs (AMD EPYC).", "r²SCAN+rVV10 single point of a clean slab, with the search for lower states, in the DFT code (72 atoms): 93 s on 16 vCPUs (AMD EPYC).", "r²SCAN+rVV10 states of a free atom in the DFT code (1 atoms): 108 s on 8 vCPUs (AMD EPYC).", "r²SCAN+rVV10 single point of a clean slab, for its band edges, in the DFT code (72 atoms): 9 s on one H200.", "r²SCAN+rVV10 single points for the adatom's vibrations in the DFT code, 2 runs (73 atoms): 16 s each on one H100.", "rev-vdW-DF2 relaxation of a clean slab, 2 runs (72 atoms): 29 to 135 s each on 16 vCPUs (AMD EPYC).", "rev-vdW-DF2 single point of a clean slab, with the search for lower states, in the DFT code (72 atoms): 70 s on 16 vCPUs (AMD EPYC).", "rev-vdW-DF2 states of a free atom in the DFT code (1 atoms): 38 s on 8 vCPUs (AMD EPYC).", "rev-vdW-DF2 points that settle a minimum, and its search for lower states, in the DFT code (73 atoms): 22 s on one H100.", "rev-vdW-DF2 points that settle a saddle, and its search for lower states, in the DFT code, 2 runs (73 atoms): 27 to 29 s each on one H100.", "PBEsol relaxation of a clean slab, 2 runs (72 atoms): 15 to 85 s each on 16 vCPUs (AMD EPYC).", "PBEsol single point of a clean slab, with the search for lower states, in the DFT code (72 atoms): 77 s on 16 vCPUs (AMD EPYC).", "PBEsol states of a free atom in the DFT code (1 atoms): 21 s on 8 vCPUs (AMD EPYC).", "PBEsol points that settle a minimum, and its search for lower states, in the DFT code (73 atoms): 27 s on one H100.", "PBEsol points that settle a saddle, and its search for lower states, in the DFT code, 2 runs (73 atoms): 24 to 27 s each on one H100.", "HSE06+D3(BJ) single point of a clean slab, with the search for lower states, in the DFT code (72 atoms): 25 s on one H200.", "HSE06+D3(BJ) states of a free atom in the DFT code (1 atoms): 50 s on 8 vCPUs (Intel Xeon).", "HSE06+D3(BJ) single point of a clean slab, for its band edges, in the DFT code (72 atoms): 11 s on one H200.", "HSE06+D3(BJ) single points, with the search for lower states, in the DFT code (73 atoms): 43 s on one H100."]}